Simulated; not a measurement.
{"formula": "Bi2HfF11", "space_group": "Ibam", "property": "magnetic ground state among collinear orders", "method": {"name": "r²SCAN", "program": "dft", "known_error": "On oxides and halides that come out as metals without a U in our tests, it told rightly whether a magnet has a net moment or is an antiferromagnet in 25 of 44, and gave moments to 32 of 38 that have no magnetic order. Its competing phases and elements may have used any of our builds. Put on one zero, their energies agreed within 0.13 meV per atom in nine of ten, but about one magnetic run in fifty ended in another state."}, "notes": ["The values leave out spin–orbit coupling."], "caution": "Some of these results are doubtful; see the notes after them.", "structure": {"cell": {"a": 8.157, "b": 10.21, "c": 10.478}, "sites": [["Bi", "8j", 0.1453, 0.3161, 0], ["Hf", "4a", 0, 0, 0.25], ["F", "4d", 0.5, 0, 0], ["F", "8j", 0.1297, 0.7149, 0], ["F", "16k", 0.0938, 0.1682, 0.1507], ["F", "16k", 0.1943, 0.0644, 0.3625]], "relaxed_in": "r²SCAN", "starting_structure": "a calculated one from the Alexandria database"}, "values": {"magnetic_order": "none", "kind_of_order_is_decided_in_this_method": true, "net_moment_μB_per_formula_unit": 0.0}, "ground_state": {"method": "r²SCAN", "program": "dft", "energy_above_hull_meV_per_atom": 85}, "notes_on_the_results": {"notes": ["No lower state came from starting with parallel or opposed spins.", "The ground state's Fermi level lies about 0.6 eV below a gap of about 4.8 eV, with 2 holes between them for every 28 atoms.", "By the formula's charges, its Bi has a partly filled s shell, so in the real crystal those ions may split into two valences and open a gap. In our tests BaBiO₃, SrBiO₃ and BiO₂ were metals with one Bi site, but had gaps in lower forms with two."]}}